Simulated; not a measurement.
{"formula": "ZnSb", "space_group": "Pbca", "property": "sound speeds, the Debye temperature, and rough estimates of the thermal conductivity", "method": {"name": "Christoffel's equation for sound, starting from the crystal as relaxed in r²SCAN+D3", "program": "dft", "run_in": "r²SCAN+D3", "by_quantity": ["Debye temperature, longitudinal speed of sound, transverse speed of sound: r²SCAN+D3, from the elastic constants"], "in_general": "The elastic constants, from strained cells in the ground state's own method, give the speeds and the Debye temperature. Cahill's model gives the conductivity of a glass, and Slack's formula a rough one for the crystal, with no scattering calculated and the anharmonicity guessed from Poisson's ratio. In our test on 51 measured crystals, with r²SCAN's elastic constants, Slack's was typically off by a factor of 2.6, either way. The ground state's own program gives the stresses. Our own scripts fit the elastic constants to them, and apply the published formulas."}, "structure": {"cell": {"a": 6.172, "b": 7.676, "c": 8.075}, "sites": [["Zn", "8c", 0.0377, 0.1044, 0.1272], ["Sb", "8c", 0.1424, 0.5837, 0.8912]], "relaxed_in": "r²SCAN+D3", "starting_structure": "a measured one from the Crystallography Open Database"}, "values": {"longitudinal_sound_speed_of_a_polycrystal_in_km/s": 4.06, "shear_sound_speed_of_a_polycrystal_in_km/s": 2.36, "Debye_mean_of_the_sound_speeds_in_km/s": 2.61, "highest_sound_speed_in_any_direction_in_km/s": 4.29, "lowest_sound_speed_in_any_direction_in_km/s": 1.88, "acoustic_impedance_of_a_polycrystal_in_MRayl": 26.4, "Debye_temperature_from_the_elastic_constants_in_K": 270, "least_lattice_thermal_conductivity_at_300_K_by_Cahill's_model_in_W/(m_K)": 0.56, "lattice_thermal_conductivity_at_300_K_by_Slack's_formula_in_W/(m_K)": 4.1}, "notes_on_the_results": {"notes": ["Sound, from the elastic constants by the DFT code's r²SCAN+D3: in a polycrystal 4.06 km/s lengthwise and 2.36 in shear, from a bulk modulus of 58.8 GPa, a shear modulus of 36.3 GPa and a density of 6.50 g/cm³. Its acoustic impedance is 26.4 MRayl.", "The three waves' speeds in km/s are 4.03, 2.75 and 2.46 along a; 4.25, 2.46 and 1.88 along b; 4.03, 2.75 and 1.88 along c. Over all directions they range from 1.88 to 4.29.", "Debye temperature: 270 K, from a mean speed of 2.61 km/s, which is over the single crystal's directions and weights the slowest waves most.", "Cahill's model gives 0.56 W/(m K) at 300 K for the conductivity that its lattice would have as a glass, which is roughly the least that it could have.", "Slack's formula gives 4.1 W/(m K) at 300 K, for 16 atoms in the primitive cell and a Grüneisen parameter of 1.47, which is only guessed from Poisson's ratio, 0.24. No scattering of phonons was calculated."]}, "run_times": {"this_calculation": ["r²SCAN+D3 relaxation in a fixed cell for the elastic constants, 7 runs (16 atoms, 160 k-points): from 36 s (4 steps) to 2.5 min (5 steps) on 16 vCPUs, summing to 11 min."]}}